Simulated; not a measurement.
{"formula": "K2AuSb", "space_group": "Cmcm", "property": "spin–orbit splittings at the band edges", "method": {"name": "r²SCAN with spin–orbit coupling", "program": "dft", "known_error": "In our tests on 11 semiconductors with no atom heavier than tellurium, r²SCAN's split-off energies were typically 5% under the measured ones (in Carrier and Wei, arXiv:cond-mat/0403409), while its gaps are usually too narrow, and its spin splittings have had only one test against measurement (Sakano et al., arXiv:1205.3005)."}, "notes": ["The bands, and so the gap, were made self-consistent with spin–orbit coupling, with no atom moved.", "The crystal has an inversion, which with time reversal keeps every level twofold, so no band's spins are split.", "Coordinates of k are in the reciprocal axes of the conventional cell.", "The remaining notes are on the crystal's structure and ground state.", "Without spin–orbit coupling, a narrow gap in r²SCAN+rVV10 of a compound of Sb, Te, Hg or Tl can be too wide as well as too narrow."], "values": {"r²SCAN_gap_without_the_coupling_eV": 1.22, "r²SCAN_gap_with_the_coupling_eV": 1.12, "valence_top_at": "zone-boundary point k = (1, 0, 0)", "conduction_bottom_at": "Γ", "valence_spin_splitting_meV": 0, "valence_spin_splitting_coefficient_α_eV_Å": 0, "conduction_spin_splitting_meV": 0, "conduction_spin_splitting_coefficient_α_eV_Å": 0}, "structure": {"cell": {"a": 10.383, "b": 7.841, "c": 6.458}, "sites": [["K", "8g", 0.1701, 0.3329, 0.25], ["Au", "4a", 0, 0, 0], ["Sb", "4c", 0, 0.7308, 0.25]], "relaxed_in": "r²SCAN+rVV10", "starting_structure": "a calculated one from the Materials Project"}, "ground_state": {"method": "r²SCAN+rVV10", "program": "dft", "energy_above_hull_meV_per_atom": 0, "magnetic_order": "none"}, "notes_on_the_results": {"notes": ["Without the coupling, neither edge is a threefold level that lies clear of the other bands, so no split-off energy is given."]}, "run_times": {"this_property": ["r²SCAN single point, 2 runs (8 atoms): 11 s (36 k-points) and 24 s (144 k-points) on 4 vCPUs.", "r²SCAN single point with band energies, 2 runs (8 atoms, 36 k-points): 8 s (bands at 8 k-points) and 26 s (bands at 53 k-points) on 4 vCPUs.", "r²SCAN+SOC single point with band energies (8 atoms, 36 k-points, with a search for the band edges over many further k-points): 16 s on 16 vCPUs (AMD EPYC).", "Together these used 8.9 vCPU-minutes."]}}